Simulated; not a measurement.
{"formula": "C26H28CoN6O8", "space_group": "P-1", "property": "refractive index and optical absorption", "method": {"name": "r²SCAN+rVV10 by independent particles, moved to HSE06's gap, without excitons, local fields, phonons or spin–orbit coupling", "program": "dft", "known_error": "We have no test on magnets, and in our tests on 54 other crystals with direct gaps over 1.2 eV, it missed the refractive index measured below the gap by 3% on average."}, "notes": ["The onsets share the error of HSE06's gap. In our tests on 44 magnetic insulators of 3d metals, HSE06 missed the measured gap, mostly an edge of absorption, by 0.7 eV on average, and was usually too wide.", "Coordinates of k are in the reciprocal axes of the conventional cell.", "The remaining notes are on the crystal's structure and ground state.", "Without a U, the gap in r²SCAN+rVV10 of a compound with moments on an open d shell can be several times too narrow.", "r²SCAN+rVV10 can choose the wrong magnetic order, or give one to a crystal that really has none."], "caution": "Some of these results are doubtful; see the notes after them.", "values": {"refractive_index_at_long_wavelengths": 1.73, "electronic_permittivity": 2.98, "refractive_index_at_589_nm": 1.77, "refractive_index_at_589_nm_by_polarisation": {"at 27° from b": 1.59, "at 35° from a": 1.77, "at 35° from c": 1.92}, "birefringence_at_long_wavelengths": 0.287, "birefringence_at_589_nm": 0.326, "abbe_number": 23, "onset_of_direct_absorption_at_1_per_μm_eV": 3.32, "onset_above_band_gap_eV": 0.01, "onset_of_direct_absorption_at_10_per_μm_eV": 5.5, "direct_absorption_at_589_nm_per_μm": 0, "efficiency_of_an_ideal_solar_cell_0.5_μm_thick_by_direct_absorption_percent": 1.8}, "structure": {"cell": {"a": 7.019, "b": 7.554, "c": 12.977, "alpha": 83.83, "beta": 76.97, "gamma": 73.21}, "sites": [["N", "2i", 0.0799, 0.7226, 0.6117], ["N", "2i", 0.1136, 0.7168, 0.9611], ["N", "2i", 0.3818, 0.2791, 0.0795], ["H", "2i", 0.0906, 0.7826, 0.8046], ["H", "2i", 0.1292, 0.4026, 0.3208], ["H", "2i", 0.1073, 0.2899, 0.575], ["H", "2i", 0.1505, 0.6256, 0.1129], ["H", "2i", 0.1771, 0.5895, 0.2839], ["H", "2i", 0.1906, 0.919, 0.1457], ["H", "2i", 0.1835, 0.9514, 0.3726], ["H", "2i", 0.2755, 0.0865, 0.083], ["H", "2i", 0.3125, 0.4786, 0.7406], ["H", "2i", 0.3638, 0.3338, 0.1508], ["H", "2i", 0.3897, 0.3482, 0.4345], ["H", "2i", 0.4562, 0.2379, 0.8714], ["H", "2i", 0.4692, 1.0091, 0.234], ["H", "2i", 0.526, 0.2002, 0.0533], ["Co", "1a", 0, 0, 0], ["C", "2i", 0.1305, 0.1206, 0.7691], ["C", "2i", 0.1556, 0.6756, 0.859], ["C", "2i", 0.1876, 0.5872, 0.0313], ["C", "2i", 0.2161, 0.7561, 0.5523], ["C", "2i", 0.2627, 0.2381, 0.5859], ["C", "2i", 0.2788, 0.5053, 0.824], ["C", "2i", 0.302, 0.1411, 0.6802], ["C", "2i", 0.3116, 0.4115, 0.003], ["C", "2i", 0.3383, 0.8997, 0.3838], ["C", "2i", 0.3591, 0.3721, 0.8961], ["C", "2i", 0.3804, 0.7957, 0.4761], ["C", "2i", 0.4202, 0.2713, 0.5074], ["C", "2i", 0.5023, 0.0694, 0.6935], ["O", "2i", 0.0471, 0.8363, 0.2494], ["O", "2i", 0.1754, 0.0636, 0.8578], ["O", "2i", 0.2407, 0.4571, 0.2915], ["O", "2i", 0.2431, 0.97, 0.0745]], "relaxed_in": "r²SCAN+rVV10", "starting_structure": "a measured one from the Crystallography Open Database"}, "ground_state": {"method": "r²SCAN+rVV10", "program": "dft", "energy_above_hull_meV_per_atom": 176, "magnetic_order": "ferromagnetic", "kind_of_order_is_decided_in_this_method": false}, "notes_on_the_results": {"notes": ["Every transition is moved up by 1.74 eV, which makes the least direct gap 3.31 eV, as in HSE06. That is also its band gap.", "The transition across r²SCAN+rVV10's least direct gap, at the zone-boundary point k = (0.5, 0, 0.5), is forbidden or nearly so: its Kane energy 2|p|²/m is under 0.01 eV. The first transition at that point whose mean Kane energy is 1 eV or more lies 2.44 eV higher.", "Some polarisation reaches 1 per μm at 3.31 eV, and at 5.37 eV all of them do, a spread of 2.07 eV. The first polarisation lies at 38° from c and the last at 5° from a, 63° apart. In between, the strongest absorption falls back to 0.02 per μm, at 3.86 eV.", "Up to 10 eV, the mean ε₂, smoothed by 0.1 eV, has 5 peaks, of which the lowest in energy and the most prominent are 0.40 at 3.4 eV, 6.2 at 5.9 eV, 2.8 at 6.6 eV and 3.2 at 7.2 eV.", "The shift exceeds the gap that it corrects, so the strength of the absorption near the edge is uncertain. Where that absorption is strong, the index is uncertain too, even at long wavelengths. In a magnet one shift for all transitions is crude, and those within an ion's own shell, which colour many such crystals, are missing.", "The remaining notes are on the crystal's structure and ground state.", "Its volume ends 6% smaller than in the measured structure from which it began. The calculation leaves out thermal and zero-point expansion.", "The magnetic order is undecided, since the lowest states are too close to rank with confidence. The spins lie 7.0 Å or more apart and hardly couple, so they would be paramagnetic at all but the lowest temperatures."]}, "run_times": {"this_property": ["HSE06 single point with band energies (69 atoms, 12 k-points, bands at 6 k-points, spin-polarised): 2.2 min on 32 vCPUs (Intel Xeon).", "r²SCAN+rVV10 single point with independent-particle optics (69 atoms, 80 k-points, 40-point k-mesh for the optics, 280 bands, k·p interpolation between the k-points, spin-polarised): 5.7 min on 16 vCPUs (Intel Xeon).", "r²SCAN+rVV10 single point with independent-particle optics (69 atoms, 80 k-points, 1 k-point for the optics, 93 empty bands, spin-polarised): 2.9 min on 16 vCPUs (AMD EPYC).", "Together these used 3.4 vCPU-hours."]}}